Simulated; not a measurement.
{"material": "amorphous Ti₀.₆Sc₀.₄O₁.₈ on InAs", "family": "amorphous insulators on silicon, germanium and other cubic channels", "design": {"channel": "InAs", "host": "Ti", "guest": "Sc", "share": 0.4, "nitrogen": 0}, "what": "one periodic stack of amorphous Ti₀.₆Sc₀.₄O₁.₈ and InAs(001), with two interfaces", "formula": "In48Sc22Ti33As40O111", "method": "A stack is periodic, with two abrupt interfaces on InAs(001), and has no native oxide, interlayer, hydrogen or fixed charge. Both of the channel's faces end in In. The insulator has just enough extra anions to take the electrons of the faces' cut bonds. The insulator was melted and quenched between the faces by the learned potential PET-MAD, with every mass set to 25 u, under restraints that keep the channel whole, its back bonds free of anions, the anions apart and the film unpolarised. Then r²SCAN relaxed it for up to about eight steps at one k-point, with the channel's inner planes held, and lined up the two sides by the potentials at their atoms. The insulator's edges are medians over 6 cells of the glass alone, which PET-MAD quenched and r²SCAN relaxed. They are from PBE0 with 1/ε∞ of exact exchange, in one snapshot of PET-MAD's zero-point and 300 K vibrations. The channel's edges are HSE06's at r²SCAN's lattice, with the valence edge raised as spin–orbit coupling raises r²SCAN's. The code is our DFT code, but for the channel's lattice and spin–orbit shift and the glass's ε∞, which are VASP's.", "check_against_measurements": {"summary": "This method failed its check, against internal photoemission from one group on 12 channels and photoemission from seven groups on silicon. Between channels, a change in the insulator's conduction edge over the channel's valence edge was 0.68 eV off (root mean square), where 0.5 was allowed and predicting no change gives 0.70. A change of insulator was 0.69 eV off for electrons, against 0.64, and 0.87 for holes, against 0.92. Without silica, both were about twice as far off as predicting no change. Against internal photoemission, the conduction edges of insulators other than silica lay 0.5 eV too low on silicon, on average, and 0.5 eV too high on germanium. Barriers for holes were 0.7 eV too high on average, and Al₂O₃'s and HfO₂'s on silicon 0.9 to 2.3 eV too high. Nine of the alloy channels weren't compared, SiGe among them. The channel's gap, which the barrier for electrons subtracts, is unchecked, as are the density, the permittivity and the bonds.", "properties": {}}, "caveats": ["The potential feels no long-range field, and it sets where the ions near the interface end up, and so the interface's dipole. Melting eight pairs again in r²SCAN moved their mean barriers by up to 0.7 eV, and the standard errors leave that out.", "A stack has a gap if r²SCAN gives it over 0.3 eV at its one k-point. The others are averaged in, and the mean is unsound if they are the majority.", "By our own rule, a cell is partly crystallised if its cations' strongest Bragg peak is over half a perfect crystal's. Glassy ones have 0.15 to 0.4 of it, and some lie between.", "The hybrid's gaps of these glasses can miss those of real films by about 2 eV either way. Silica's is 9.9 eV against a measured 8.9 (Afanas'ev and Stesmans, 2000)."], "this_stack": {"electron_barrier_ev": 2.302, "hole_barrier_ev": 2.409, "r2scan_gap_at_one_k_point_ev": 1.32}, "mean_of_all_stacks": {"electron_barrier_ev": 2.243, "hole_barrier_ev": 2.469, "percent_with_a_gap": 100.0}, "partly_crystallised": false, "strongest_bragg_peak_of_the_cations": 0.198, "mean_atom_of_the_channel_faces": {"bonds_to_insulator_anions": 2.562, "bonds_to_insulator_cations": 0.438, "bonds_along_the_face": 0.0, "share_with_under_four_bonds": 0.0}, "largest_force_left_ev_angstrom": 0.277, "quench_ps": 13.8, "structure_from_learned_potential": {"lattice_angstrom": [[12.219, 0.0, 0.0], [0.0, 12.219, 0.0], [0.0, 0.0, 32.266]], "sites_fractional": [["In", 0.9984, 0.9559, 0.4678], ["In", 0.2549, 0.2662, 0.4884], ["In", 0.9873, 0.5093, 0.4658], ["In", 0.2531, 0.7286, 0.4735], ["In", 0.5138, 0.0318, 0.4623], ["In", 0.7773, 0.235, 0.4846], ["In", 0.5203, 0.5091, 0.4668], ["In", 0.7381, 0.7563, 0.4774], ["As", 0.1344, 0.3807, 0.432], ["As", 0.365, 0.1491, 0.429], ["As", 0.1474, 0.8666, 0.4234], ["As", 0.3835, 0.6256, 0.4235], ["As", 0.6447, 0.3635, 0.4304], ["As", 0.8876, 0.1156, 0.43], ["As", 0.6271, 0.8801, 0.4245], ["As", 0.8619, 0.6375, 0.4228], ["In", 0.0065, 0.2523, 0.3819], ["In", 0.2561, 0.0094, 0.3786], ["In", 0.0023, 0.751, 0.3782], ["In", 0.251, 0.4995, 0.3789], ["In", 0.5068, 0.2593, 0.3801], ["In", 0.7563, 0.0053, 0.3785], ["In", 0.5037, 0.7551, 0.3771], ["In", 0.7489, 0.4969, 0.3788], ["As", 0.125, 0.125, 0.3313], ["As", 0.375, 0.375, 0.3313], ["As", 0.125, 0.625, 0.3313], ["As", 0.375, 0.875, 0.3313], ["As", 0.625, 0.125, 0.3313], ["As", 0.875, 0.375, 0.3313], ["As", 0.625, 0.625, 0.3313], ["As", 0.875, 0.875, 0.3313], ["In", 0.0, 0.0, 0.284], ["In", 0.25, 0.25, 0.284], ["In", 0.0, 0.5, 0.284], ["In", 0.25, 0.75, 0.284], ["In", 0.5, 0.0, 0.284], ["In", 0.75, 0.25, 0.284], ["In", 0.5, 0.5, 0.284], ["In", 0.75, 0.75, 0.284], ["As", 0.125, 0.375, 0.2367], ["As", 0.375, 0.125, 0.2367], ["As", 0.125, 0.875, 0.2367], ["As", 0.375, 0.625, 0.2367], ["As", 0.625, 0.375, 0.2367], ["As", 0.875, 0.125, 0.2367], ["As", 0.625, 0.875, 0.2367], ["As", 0.875, 0.625, 0.2367], ["In", 0.0, 0.25, 0.1893], ["In", 0.25, 0.0, 0.1893], ["In", 0.0, 0.75, 0.1893], ["In", 0.25, 0.5, 0.1893], ["In", 0.5, 0.25, 0.1893], ["In", 0.75, 0.0, 0.1893], ["In", 0.5, 0.75, 0.1893], ["In", 0.75, 0.5, 0.1893], ["As", 0.125, 0.125, 0.142], ["As", 0.375, 0.375, 0.142], ["As", 0.125, 0.625, 0.142], ["As", 0.375, 0.875, 0.142], ["As", 0.625, 0.125, 0.142], ["As", 0.875, 0.375, 0.142], ["As", 0.625, 0.625, 0.142], ["As", 0.875, 0.875, 0.142], ["In", 1.0, 0.0029, 0.092], ["In", 0.2496, 0.2553, 0.0916], ["In", 0.0057, 0.4974, 0.0941], ["In", 0.2438, 0.7545, 0.0942], ["In", 0.4953, 0.0054, 0.0929], ["In", 0.7521, 0.25, 0.0942], ["In", 0.4986, 0.5009, 0.0925], ["In", 0.7494, 0.7511, 0.0946], ["As", 0.1314, 0.387, 0.0414], ["As", 0.3752, 0.133, 0.0416], ["As", 0.1233, 0.8772, 0.0425], ["As", 0.3592, 0.6235, 0.0458], ["As", 0.6345, 0.3781, 0.0456], ["As", 0.8817, 0.1382, 0.0429], ["As", 0.6291, 0.8826, 0.0468], ["As", 0.879, 0.6249, 0.0495], ["In", 0.0081, 0.2655, 0.9919], ["In", 0.2412, 0.0109, 0.9938], ["In", 0.9708, 0.7662, 0.9988], ["In", 0.2322, 0.5237, 0.9848], ["In", 0.5313, 0.2359, 0.9979], ["In", 0.7536, 0.0136, 0.998], ["In", 0.4773, 0.7677, 0.0084], ["In", 0.7676, 0.4973, 0.9982], ["O", 0.508, 0.9713, 0.5242], ["O", 0.3071, 0.0399, 0.7539], ["O", 0.4072, 0.4257, 0.5038], ["O", 0.3275, 0.7626, 0.5307], ["Ti", 0.1556, 0.3514, 0.8973], ["Sc", 0.8252, 0.1289, 0.5906], ["O", 0.2222, 0.0724, 0.5815], ["Ti", 0.6841, 0.7014, 0.7737], ["Sc", 0.8791, 0.2995, 0.7794], ["O", 0.2803, 0.9006, 0.6844], ["O", 0.8512, 0.2574, 0.6348], ["O", 0.3256, 0.2441, 0.8098], ["O", 0.0309, 0.8252, 0.9367], ["O", 0.3163, 0.3167, 0.9093], ["Ti", 0.2642, 0.9426, 0.8772], ["Sc", 0.3818, 0.6543, 0.9128], ["Ti", 0.4409, 0.3779, 0.6657], ["O", 0.793, 0.0298, 0.9317], ["O", 0.6196, 0.9065, 0.9276], ["O", 0.4274, 0.0283, 0.6092], ["Ti", 0.8997, 0.9161, 0.9204], ["Sc", 0.7132, 0.7617, 0.9374], ["Ti", 0.82, 0.5082, 0.73], ["Ti", 0.3026, 0.1391, 0.7113], ["Sc", 0.511, 0.5723, 0.716], ["Ti", 0.3606, 0.4416, 0.5577], ["Ti", 0.245, 0.9688, 0.631], ["Ti", 0.63, 0.7966, 0.6428], ["Sc", 0.0865, 0.3504, 0.7221], ["O", 0.3931, 0.9122, 0.9803], ["Ti", 0.1257, 0.8635, 0.6982], ["Sc", 0.9724, 0.0681, 0.7548], ["O", 0.6617, 0.6624, 0.6056], ["O", 0.834, 0.8551, 0.974], ["O", 0.7846, 0.7778, 0.6563], ["Sc", 0.4821, 0.5879, 0.8284], ["O", 0.6369, 0.0913, 0.7597], ["Sc", 0.1634, 0.2435, 0.8084], ["O", 0.3704, 0.5107, 0.9488], ["O", 0.8574, 0.4763, 0.7944], ["O", 0.8128, 0.051, 0.5345], ["O", 0.2773, 0.8604, 0.5963], ["O", 0.0951, 0.729, 0.5758], ["Ti", 0.2462, 0.6927, 0.5742], ["O", 0.9399, 0.5624, 0.528], ["O", 0.7171, 0.6247, 0.963], ["Ti", 0.0961, 0.086, 0.5524], ["O", 0.8789, 0.3854, 0.4904], ["Ti", 0.2427, 0.557, 0.7339], ["Ti", 0.9508, 0.476, 0.9212], ["O", 0.1565, 0.6141, 0.7804], ["Sc", 0.3659, 0.3463, 0.7625], ["Ti", 0.4415, 0.4079, 0.9149], ["O", 0.5186, 0.8029, 0.6009], ["O", 0.2021, 0.4011, 0.846], ["Ti", 0.2109, 0.9835, 0.7901], ["O", 0.1045, 0.089, 0.7984], ["O", 0.1747, 0.1956, 0.8727], ["O", 0.874, 0.9524, 0.7266], ["Ti", 0.9956, 0.6977, 0.5316], ["O", 0.1274, 0.1568, 0.5065], ["O", 0.2579, 0.5466, 0.5533], ["O", 0.9638, 0.6378, 0.6401], ["Ti", 0.0963, 0.116, 0.9177], ["Sc", 0.0235, 0.6295, 0.6977], ["O", 0.3647, 0.8397, 0.894], ["O", 0.1319, 0.4515, 0.939], ["O", 0.9866, 0.8031, 0.6865], ["Ti", 0.7109, 0.1349, 0.8084], ["O", 0.1049, 0.9228, 0.6411], ["O", 0.3549, 0.3746, 0.6182], ["O", 0.7006, 0.8258, 0.74], ["Sc", 0.4201, 0.8901, 0.5679], ["O", 0.0417, 0.2587, 0.9272], ["O", 0.7821, 0.356, 0.7331], ["O", 0.8551, 0.128, 0.7962], ["O", 0.4624, 0.4615, 0.7908], ["O", 0.8338, 0.5196, 0.8895], ["O", 0.3072, 0.2854, 0.5495], ["O", 0.403, 0.2561, 0.7087], ["O", 0.2224, 0.6728, 0.9418], ["Ti", 0.8646, 0.9056, 0.5492], ["Sc", 0.597, 0.9581, 0.7236], ["O", 0.714, 0.873, 0.532], ["Ti", 0.8743, 0.4071, 0.5482], ["O", 0.9678, 0.219, 0.7334], ["O", 0.1047, 0.1123, 0.9768], ["O", 0.8908, 0.4018, 0.9664], ["Sc", 0.3599, 0.1958, 0.8656], ["O", 0.3418, 0.6574, 0.8486], ["Sc", 0.8092, 0.6031, 0.6286], ["O", 0.372, 0.6599, 0.7314], ["O", 0.2046, 0.2281, 0.736], ["O", 0.1708, 0.7271, 0.7101], ["O", 0.4841, 0.0767, 0.6971], ["O", 0.154, 0.5194, 0.6941], ["O", 0.4868, 0.5387, 0.8874], ["O", 0.0371, 0.3447, 0.7912], ["Ti", 0.5479, 0.0861, 0.6392], ["O", 0.0171, 0.4221, 0.8741], ["O", 0.2699, 0.8334, 0.7774], ["O", 0.4896, 0.5281, 0.5709], ["O", 0.549, 0.7113, 0.6758], ["O", 0.496, 0.3092, 0.8614], ["O", 0.618, 0.9395, 0.6607], ["O", 0.3184, 0.6599, 0.6197], ["O", 0.0984, 0.6529, 0.8627], ["Sc", 0.2118, 0.7218, 0.8221], ["O", 0.8862, 0.7575, 0.5714], ["O", 0.6409, 0.1199, 0.4944], ["O", 0.7745, 0.4921, 0.5775], ["O", 0.3114, 0.0355, 0.8385], ["O", 0.6644, 0.1658, 0.6783], ["Sc", 0.0901, 0.487, 0.8187], ["O", 0.1022, 0.951, 0.7423], ["O", 0.8042, 0.2673, 0.5496], ["O", 0.1, 0.6707, 0.4912], ["O", 0.9084, 0.813, 0.4963], ["O", 0.4885, 0.223, 0.6313], ["O", 0.1664, 0.88, 0.8433], ["Ti", 0.9948, 0.2864, 0.6212], ["Ti", 0.8392, 0.8172, 0.7104], ["Ti", 0.3453, 0.8109, 0.7294], ["O", 0.6376, 0.6218, 0.4982], ["O", 0.9969, 0.0238, 0.8982], ["O", 0.6676, 0.5755, 0.7419], ["Sc", 0.4761, 0.6376, 0.6209], ["O", 0.0862, 0.3098, 0.661], ["O", 0.6684, 0.0857, 0.8593], ["Ti", 0.7816, 0.5381, 0.8368], ["Sc", 0.7381, 0.323, 0.6759], ["O", 0.8227, 0.8204, 0.8934], ["Ti", 0.4627, 0.905, 0.9305], ["O", 0.5306, 0.3389, 0.9481], ["O", 0.2653, 0.1199, 0.6568], ["Ti", 0.6421, 0.0533, 0.9145], ["O", 0.8658, 0.6714, 0.7311], ["O", 0.5036, 0.7428, 0.9437], ["O", 0.5799, 0.3454, 0.6941], ["O", 0.7708, 0.6783, 0.8192], ["O", 0.6295, 0.1195, 0.9681], ["O", 0.9936, 0.39, 0.5803], ["Ti", 0.6541, 0.018, 0.5375], ["O", 0.021, 0.9618, 0.5332], ["O", 0.7784, 0.4933, 0.6726], ["O", 0.5523, 0.7051, 0.7945], ["O", 0.8836, 0.954, 0.6014], ["O", 0.528, 0.2696, 0.7725], ["Ti", 0.0902, 0.6941, 0.9165], ["O", 0.4778, 0.0463, 0.9084], ["O", 0.3765, 0.4605, 0.711], ["O", 0.987, 0.6141, 0.9437], ["O", 0.9643, 0.4796, 0.7209], ["Ti", 0.5584, 0.2022, 0.7197], ["Sc", 0.3382, 0.1984, 0.604], ["Ti", 0.5708, 0.3566, 0.8167], ["O", 0.641, 0.4908, 0.8311], ["O", 0.0009, 0.1582, 0.5882], ["Sc", 0.9763, 0.8036, 0.622], ["O", 0.2173, 0.4261, 0.7629], ["O", 0.4714, 0.8696, 0.7375], ["O", 0.7149, 0.283, 0.8135], ["Sc", 0.642, 0.5707, 0.5566], ["O", 0.2281, 0.0194, 0.924], ["O", 0.6558, 0.0774, 0.5907], ["O", 0.5117, 0.5089, 0.6567]]}, "structure_after_r2scan": {"lattice_angstrom": [[12.219, 0.0, 0.0], [0.0, 12.219, 0.0], [0.0, 0.0, 32.266]], "sites_fractional": [["In", 0.9922, 0.9466, 0.4674], ["In", 0.2601, 0.2697, 0.4883], ["In", 0.9827, 0.4999, 0.4657], ["In", 0.2501, 0.7229, 0.4758], ["In", 0.5074, 0.0209, 0.4638], ["In", 0.7694, 0.2211, 0.4846], ["In", 0.5087, 0.4978, 0.468], ["In", 0.7306, 0.745, 0.478], ["As", 0.1332, 0.3767, 0.4318], ["As", 0.363, 0.143, 0.4297], ["As", 0.1461, 0.861, 0.4243], ["As", 0.3802, 0.6221, 0.4245], ["As", 0.6395, 0.3574, 0.4313], ["As", 0.8846, 0.1085, 0.4298], ["As", 0.6247, 0.8746, 0.4249], ["As", 0.859, 0.632, 0.4234], ["In", 0.0042, 0.2493, 0.3826], ["In", 0.2532, 0.0058, 0.3792], ["In", 0.9994, 0.7475, 0.3788], ["In", 0.248, 0.4976, 0.3792], ["In", 0.503, 0.2542, 0.3807], ["In", 0.7524, 0.0014, 0.3787], ["In", 0.5008, 0.7514, 0.3775], ["In", 0.7444, 0.4927, 0.3796], ["As", 0.125, 0.125, 0.3313], ["As", 0.375, 0.375, 0.3313], ["As", 0.125, 0.625, 0.3313], ["As", 0.375, 0.875, 0.3313], ["As", 0.625, 0.125, 0.3313], ["As", 0.875, 0.375, 0.3313], ["As", 0.625, 0.625, 0.3313], ["As", 0.875, 0.875, 0.3313], ["In", 0.0, 0.0, 0.284], ["In", 0.25, 0.25, 0.284], ["In", 0.0, 0.5, 0.284], ["In", 0.25, 0.75, 0.284], ["In", 0.5, 0.0, 0.284], ["In", 0.75, 0.25, 0.284], ["In", 0.5, 0.5, 0.284], ["In", 0.75, 0.75, 0.284], ["As", 0.125, 0.375, 0.2367], ["As", 0.375, 0.125, 0.2367], ["As", 0.125, 0.875, 0.2367], ["As", 0.375, 0.625, 0.2367], ["As", 0.625, 0.375, 0.2367], ["As", 0.875, 0.125, 0.2367], ["As", 0.625, 0.875, 0.2367], ["As", 0.875, 0.625, 0.2367], ["In", 0.0, 0.25, 0.1893], ["In", 0.25, 0.0, 0.1893], ["In", 0.0, 0.75, 0.1893], ["In", 0.25, 0.5, 0.1893], ["In", 0.5, 0.25, 0.1893], ["In", 0.75, 0.0, 0.1893], ["In", 0.5, 0.75, 0.1893], ["In", 0.75, 0.5, 0.1893], ["As", 0.125, 0.125, 0.142], ["As", 0.375, 0.375, 0.142], ["As", 0.125, 0.625, 0.142], ["As", 0.375, 0.875, 0.142], ["As", 0.625, 0.125, 0.142], ["As", 0.875, 0.375, 0.142], ["As", 0.625, 0.625, 0.142], ["As", 0.875, 0.875, 0.142], ["In", 0.0017, 0.9984, 0.0917], ["In", 0.2491, 0.2547, 0.0922], ["In", 0.0056, 0.4968, 0.0945], ["In", 0.2445, 0.7523, 0.0937], ["In", 0.4936, 0.0054, 0.0934], ["In", 0.7509, 0.2505, 0.0947], ["In", 0.4969, 0.5011, 0.0928], ["In", 0.7475, 0.7526, 0.095], ["As", 0.131, 0.3862, 0.0424], ["As", 0.3686, 0.1271, 0.0431], ["As", 0.1123, 0.861, 0.0429], ["As", 0.3559, 0.6179, 0.045], ["As", 0.6297, 0.3758, 0.0471], ["As", 0.8762, 0.1322, 0.0448], ["As", 0.6243, 0.8809, 0.0477], ["As", 0.8729, 0.6209, 0.0521], ["In", 0.005, 0.2569, 0.997], ["In", 0.2347, 0.9954, 0.9986], ["In", 0.9552, 0.7491, 0.9956], ["In", 0.2212, 0.5255, 0.9835], ["In", 0.5236, 0.2324, 0.0012], ["In", 0.7461, 0.0108, 0.999], ["In", 0.4775, 0.7617, 0.0087], ["In", 0.7615, 0.4958, 0.0005], ["O", 0.5033, 0.9537, 0.5248], ["O", 0.3021, 0.0333, 0.7583], ["O", 0.3945, 0.411, 0.5039], ["O", 0.3191, 0.7513, 0.5345], ["Ti", 0.1396, 0.3392, 0.9008], ["Sc", 0.8251, 0.1105, 0.5898], ["O", 0.2219, 0.0534, 0.5746], ["Ti", 0.6856, 0.6745, 0.769], ["Sc", 0.8616, 0.2823, 0.7838], ["O", 0.2518, 0.9446, 0.6858], ["O", 0.8413, 0.2343, 0.6348], ["O", 0.3164, 0.2187, 0.8164], ["O", 0.0148, 0.8218, 0.9388], ["O", 0.308, 0.3116, 0.911], ["Ti", 0.2418, 0.9096, 0.8845], ["Sc", 0.382, 0.6496, 0.9129], ["Ti", 0.4395, 0.3576, 0.6703], ["O", 0.7847, 0.031, 0.9329], ["O", 0.6094, 0.9124, 0.9314], ["O", 0.4319, 0.0176, 0.6063], ["Ti", 0.8885, 0.9098, 0.922], ["Sc", 0.6965, 0.7601, 0.9393], ["Ti", 0.8135, 0.4913, 0.7218], ["Ti", 0.2838, 0.1051, 0.7048], ["Sc", 0.5012, 0.5653, 0.7216], ["Ti", 0.3532, 0.4282, 0.561], ["Ti", 0.2243, 0.968, 0.6273], ["Ti", 0.6242, 0.7765, 0.6435], ["Sc", 0.0656, 0.311, 0.7243], ["O", 0.3896, 0.9055, 0.983], ["Ti", 0.1125, 0.8716, 0.6969], ["Sc", 0.9587, 0.0539, 0.7568], ["O", 0.6557, 0.6404, 0.6087], ["O", 0.8208, 0.8533, 0.975], ["O", 0.7818, 0.7632, 0.6555], ["Sc", 0.4754, 0.5676, 0.8285], ["O", 0.6161, 0.0575, 0.7612], ["Sc", 0.1535, 0.2333, 0.8158], ["O", 0.3598, 0.5092, 0.9481], ["O", 0.8666, 0.4543, 0.8093], ["O", 0.8059, 0.0354, 0.533], ["O", 0.276, 0.8483, 0.603], ["O", 0.0884, 0.7175, 0.5782], ["Ti", 0.2387, 0.6776, 0.5773], ["O", 0.9372, 0.5509, 0.5276], ["O", 0.7112, 0.6302, 0.9693], ["Ti", 0.0945, 0.0835, 0.5485], ["O", 0.8747, 0.3737, 0.4885], ["Ti", 0.2387, 0.5089, 0.7414], ["Ti", 0.9486, 0.4791, 0.926], ["O", 0.1461, 0.5695, 0.7845], ["Sc", 0.3668, 0.3095, 0.7669], ["Ti", 0.4331, 0.4019, 0.9168], ["O", 0.5124, 0.7804, 0.6017], ["O", 0.1739, 0.3832, 0.8476], ["Ti", 0.2007, 0.9792, 0.7893], ["O", 0.0916, 0.0821, 0.7998], ["O", 0.1689, 0.1816, 0.8791], ["O", 0.8661, 0.9362, 0.7271], ["Ti", 0.9925, 0.6859, 0.5324], ["O", 0.1267, 0.1611, 0.5045], ["O", 0.249, 0.5319, 0.5564], ["O", 0.9591, 0.6209, 0.6421], ["Ti", 0.0932, 0.102, 0.9235], ["Sc", 0.0237, 0.6157, 0.6989], ["O", 0.3664, 0.8324, 0.896], ["O", 0.1197, 0.4475, 0.9405], ["O", 0.9828, 0.7864, 0.6882], ["Ti", 0.6934, 0.1118, 0.8078], ["O", 0.086, 0.9155, 0.6384], ["O", 0.3611, 0.36, 0.6192], ["O", 0.6896, 0.8057, 0.7389], ["Sc", 0.4135, 0.8733, 0.57], ["O", 0.0409, 0.2446, 0.9342], ["O", 0.7759, 0.3488, 0.7355], ["O", 0.8378, 0.1058, 0.7972], ["O", 0.4463, 0.429, 0.8001], ["O", 0.8281, 0.5279, 0.8948], ["O", 0.3018, 0.2767, 0.551], ["O", 0.3881, 0.2278, 0.7107], ["O", 0.2151, 0.6717, 0.9397], ["Ti", 0.8593, 0.8918, 0.5479], ["Sc", 0.5704, 0.9263, 0.7239], ["O", 0.7086, 0.8576, 0.5327], ["Ti", 0.8659, 0.3936, 0.5459], ["O", 0.9397, 0.2021, 0.7337], ["O", 0.0994, 0.0983, 0.9826], ["O", 0.8886, 0.405, 0.9699], ["Sc", 0.3529, 0.1795, 0.8739], ["O", 0.3369, 0.6417, 0.8499], ["Sc", 0.8093, 0.5837, 0.6244], ["O", 0.3489, 0.6315, 0.7448], ["O", 0.1673, 0.1725, 0.7215], ["O", 0.1818, 0.745, 0.7078], ["O", 0.4757, 0.0512, 0.6953], ["O", 0.161, 0.5221, 0.6977], ["O", 0.4859, 0.5314, 0.8892], ["O", 0.0216, 0.3172, 0.793], ["Ti", 0.5458, 0.0655, 0.6392], ["O", 0.9949, 0.3944, 0.8814], ["O", 0.2409, 0.8166, 0.7887], ["O", 0.4817, 0.5149, 0.5719], ["O", 0.5413, 0.6952, 0.678], ["O", 0.4923, 0.288, 0.8675], ["O", 0.6102, 0.9184, 0.6612], ["O", 0.3116, 0.6445, 0.6224], ["O", 0.0749, 0.6093, 0.8657], ["Sc", 0.1944, 0.6823, 0.8268], ["O", 0.8799, 0.7414, 0.5718], ["O", 0.6314, 0.1105, 0.4965], ["O", 0.7651, 0.4808, 0.5733], ["O", 0.2703, 0.9997, 0.8429], ["O", 0.6615, 0.1405, 0.6841], ["Sc", 0.0426, 0.4648, 0.825], ["O", 0.0874, 0.9367, 0.7458], ["O", 0.8011, 0.2529, 0.5486], ["O", 0.0999, 0.6616, 0.4935], ["O", 0.9068, 0.803, 0.4972], ["O", 0.4933, 0.2058, 0.6336], ["O", 0.1438, 0.8055, 0.8701], ["Ti", 0.9826, 0.2754, 0.6207], ["Ti", 0.8317, 0.8027, 0.7102], ["Ti", 0.3115, 0.7761, 0.7401], ["O", 0.6261, 0.6131, 0.4984], ["O", 0.9919, 0.0168, 0.9014], ["O", 0.6671, 0.5495, 0.7367], ["Sc", 0.4689, 0.6174, 0.6244], ["O", 0.0642, 0.3091, 0.662], ["O", 0.6549, 0.0686, 0.8597], ["Ti", 0.7727, 0.5247, 0.8427], ["Sc", 0.7327, 0.2902, 0.6795], ["O", 0.8072, 0.8177, 0.895], ["Ti", 0.4547, 0.9107, 0.9323], ["O", 0.5184, 0.3407, 0.9531], ["O", 0.2605, 0.1213, 0.6468], ["Ti", 0.638, 0.0557, 0.9165], ["O", 0.8528, 0.6575, 0.7326], ["O", 0.5064, 0.7399, 0.9446], ["O", 0.573, 0.3182, 0.6972], ["O", 0.7546, 0.6593, 0.8188], ["O", 0.6227, 0.1204, 0.9703], ["O", 0.9792, 0.3821, 0.5813], ["Ti", 0.6483, 0.0037, 0.5381], ["O", 0.0156, 0.9601, 0.5316], ["O", 0.7806, 0.4656, 0.6674], ["O", 0.5432, 0.6595, 0.7822], ["O", 0.8775, 0.9409, 0.6003], ["O", 0.5228, 0.2423, 0.7757], ["Ti", 0.0867, 0.6975, 0.9128], ["O", 0.4622, 0.0514, 0.9104], ["O", 0.3817, 0.4372, 0.7193], ["O", 0.9884, 0.6179, 0.9487], ["O", 0.962, 0.4695, 0.7226], ["Ti", 0.5457, 0.1728, 0.7215], ["Sc", 0.3481, 0.1846, 0.6015], ["Ti", 0.5624, 0.334, 0.8216], ["O", 0.6346, 0.4664, 0.8342], ["O", 0.0006, 0.1483, 0.5876], ["Sc", 0.9655, 0.7898, 0.6233], ["O", 0.2085, 0.3645, 0.7588], ["O", 0.4368, 0.8445, 0.7353], ["O", 0.7048, 0.2605, 0.8149], ["Sc", 0.6315, 0.5618, 0.5565], ["O", 0.2227, 0.0001, 0.9294], ["O", 0.6565, 0.0604, 0.5914], ["O", 0.5024, 0.4923, 0.6622]]}, "definitions": "The barrier for holes is the channel's valence edge less the insulator's, and that for electrons is the insulator's conduction edge less the channel's. By our own rule, the glass's valence edge passes over one filled level for every 20 anions, which in oxides usually puts it 0.2 to 0.7 eV under the highest, and with nitrogen can put it further. Its conduction edge passes over up to as many empty levels that are spread over fewer than ten atoms.", "run_times": ["r²SCAN and HSE06 on the channel's crystal in our DFT code (8 atoms): 52 s on 16 vCPUs (AMD EPYC).", "melt, quench and vibrations of the glass with PET-MAD, 6 runs (112 atoms): 1,436 to 2,249 s each on 4 vCPUs (AMD EPYC, Intel Xeon).", "r²SCAN relaxation of the glass in our DFT code, 6 runs (112 atoms): 162 to 376 s each on 16 vCPUs (AMD EPYC, Intel Xeon).", "levels of the glass in our DFT code, once with HSE06 and twice with dielectric-dependent PBE0, 6 runs (112 atoms): 349 to 673 s each on 16 vCPUs (AMD EPYC, Intel Xeon).", "melt and quench of the insulator on the channel with PET-MAD, 10 runs (254 atoms): 807 to 1,622 s each on 16 vCPUs (AMD EPYC, Intel Xeon).", "r²SCAN relaxation of the stack in our DFT code, 10 runs (254 atoms): 302 to 685 s each on 16 vCPUs (AMD EPYC, Intel Xeon)."]}